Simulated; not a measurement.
{"molecule": "ZrCl2(OtBu)", "what": "How (tert-butoxo)dichlorozirconium ionises, takes up an electron and breaks into ions, in the gas", "formula": "C4H9Cl2OZr", "ligands": {"OtBu": "tert-butoxo"}, "about": "Each species is calculated as one molecule in vacuum, in its lowest form found. Molecules are chosen to fill series, and some have never been made.", "series": ["The ions of MCl2(OtBu), in the gas", "The ions of ZrCl2X, in the gas", "The ions of ZrClₙ(OtBu), in the gas", "The ions of ZrCl₃₋ₙ(OtBu)ₙ, in the gas", "Ions by the loss of Cl from MCl2(OtBu), in the gas", "Ions by the loss of Cl from ZrCl2X, in the gas", "Ions by the loss of OtBu from MCl2(OtBu), in the gas", "Ions by the loss of X from ZrCl2X, in the gas", "Ions by the loss of OtBu from ZrClₙ(OtBu), in the gas"], "method": {"program": "PySCF 2.15.1, with density fitting. Our own code converges most of its orbitals, by direct minimisation, moves the atoms, and does some of its sums in a faster order.", "structures": "Relaxed in ωB97X-D3(BJ) and def2-TZVP (def2-SVP on C and H past 12 atoms), with core potentials beyond Kr, and with diffuse s and p functions for an anion. Differences of its forces gave the harmonic vibrations. Hirshfeld's charges and spins rest on spherical, spin-restricted Hartree–Fock atoms in their ground configurations, with fractional fillings.", "search": "A neutral's shapes, conformers and spins were searched with the learned potential OrbMol-v2, and then with DFT. Each ion was relaxed in its likely spins, first in def2-SVP, from the neutral's structure, from forms that the potential proposed and, with up to 8 atoms, from stretched and bent ones. It's the lowest form that any start reached, even if its bonds changed. Other isomers weren't searched for, and may lie lower.", "energies": "Differences of single points on those structures, with all electrons and scalar relativity (X2C), in x2c-TZVPPall with diffuse s, p and d functions (on H, x2c-TZVPall with a diffuse s). Each electronic state is the lowest found in ωB97X-D3(BJ), and the other methods start from it. Open shells are unrestricted, and so is a singlet where that was found to lower it. The main method is ωB97M-V, whose VV10 term is added after convergence, and B2GP-PLYP is a double hybrid. Each species has the spin that is lowest in ωB97M-V, unless all three other functionals put another lower. PBE0, and r²SCAN more so, tend to spread a hole or an extra electron too widely, which makes such ions too stable. An anion counts only if it holds its electron, in ωB97M-V and at its own structure, since the energy of one that doesn't depends on the basis.", "shared_terms": "Every method's value includes the same spin–orbit shift, from two-component X2C with Boettger's screening, in a split-valence basis, with 30% exact and 70% non-collinear Slater exchange, whose spin part is scaled where a transition metal's spin would otherwise change. In tests that scaling itself lowered a state by up to 0.14 eV (2% of an ionisation energy), and which states had it isn't recorded. The shift can also miss much of a degenerate level's lowering, which matters most in small radicals of heavy metals. Adiabatic values and thresholds are for 0 K, with the same unscaled zero-point energies. Vertical ones have none. An affinity is positive where the anion lies below the neutral.", "neutrals_whose_search_was_refined_in_PBE0-D3(BJ)_in_dft": ["ZrCl2(OtBu)", "ZrCl2", "OtBu"]}, "checks_against_measurements": ["On 24 measured vertical ionisation energies of transition metals' compounds (d⁰ and d¹⁰ halides and oxides, metallocenes and two carbonyls), ωB97M-V is off by a mean of 0.22 eV (2.3%), which passes the limit of 5% that was set beforehand, as do its trends. It had no case like this one, so this counts as unchecked.", "On 23 measured adiabatic ionisation energies of transition metals' compounds (small oxides, carbonyls, Cp compounds and three monofluorides), ωB97M-V is off by a mean of 0.22 eV (2.9%), which passes the limit of 5% that was set beforehand, as do its trends. It had no case like this one, so this counts as unchecked.", "On 36 measured adiabatic electron affinities of transition metals' compounds (mostly oxides and carbonyls, with only two halides), ωB97M-V is off by a mean of 0.20 eV (9.8%), which passes the limit of 12% that was set beforehand, as do its trends. It had no case like this one, so this counts as unchecked.", "On 14 measured vertical detachment energies (two thirds of them of metal halides' closed-shell anions), ωB97M-V is off by a mean of 0.13 eV (2.7%), but that is too few to judge. It gave no value for 1 more. Its mean signed error is -2.0%, and its largest is 0.22 eV. Its differences between related molecules are 17% off, and 5 of the 5 that are clearly not zero have the right sign. The other methods' mean errors are PBE0-D3(BJ) 11.1% on 14, r²SCAN-D4 15.0% on 14, B2GP-PLYP-D3(BJ) 5.4% on 14, CCSD(T) 1.2% on 14.", "On 16 measured thresholds of dissociative ionisation (of halomethanes, three hydrides and three carbonyls), ωB97M-V is off by a mean of 0.25 eV (2.1%), which passes the limit of 3% that was set beforehand, as do its trends. It had no case like this one, so this counts as unchecked.", "Vertical affinities and the other thresholds have no check of their own."], "check_of_the_search": "120 of these molecules, of up to 25 atoms, were drawn at random and calculated again from other starts, with twice the search. Of 63 main-group ones, 59 kept their ionisation energies and adiabatic affinity within 0.05 eV (about 0.5% of an ionisation energy), and in 1 a value changed by over 0.2 eV or only one search found the ion. Of 57 with a transition metal, 54 kept their ionisation energies and adiabatic affinity within 0.05 eV (about 0.5% of an ionisation energy), and in none a value changed by over 0.2 eV or only one search found the ion.", "check_in_a_second_code": "Psi4 1.11 repeated ωB97M-V's single points for 56 small molecules drawn at random, from its own first guess and with no search for the electronic state. Of 99 adiabatic ionisation energies and affinities, 88 agree within 0.02 eV (about 0.2% of an ionisation energy, or 1% of an affinity), and 9 differ by over 0.1 eV. In 8 of those Psi4's total energies are the higher, as they would be if it stopped in a higher state. The median difference is 0.3 meV. ", "doubts": ["Some of these results are doubtful; see the notes after them."], "ionisation": {"vertical_ionisation_energy": {"eV": {"ωB97M-V": 7.2, "PBE0-D3(BJ)": 7.17, "r²SCAN-D4": 7.13, "B2GP-PLYP-D3(BJ)": 7.12}, "agreement": "They agree on its sign, and span 0.08 eV (1% of ωB97M-V's).", "of_which_eV": {"spin–orbit": 0.0}}, "adiabatic_ionisation_energy": {"eV": {"ωB97M-V": 6.96, "PBE0-D3(BJ)": 6.89, "r²SCAN-D4": 6.85, "B2GP-PLYP-D3(BJ)": 6.87}, "agreement": "They agree on its sign, and span 0.11 eV (2% of ωB97M-V's).", "of_which_eV": {"zero-point": 0.02, "spin–orbit": 0.0}}, "the_ion's_relaxation_from_the_neutral's_structure_in_ωB97M-V_eV": -0.27, "the_orbital_that_is_emptied_in_ωB97M-V": {"percent_on": {"Zr 4d": 68, "Zr 5s": 26, "beyond the free atoms' filled and partly filled shells": 4}, "rms_radius_Å": 1.6, "without_that_electron_it_is_a": "singlet"}}, "attachment": {"vertical_electron_affinity": {"eV": {"ωB97M-V": 0.84, "PBE0-D3(BJ)": 0.71, "r²SCAN-D4": 0.65, "B2GP-PLYP-D3(BJ)": 0.82}, "agreement": "They agree on its sign, and span 0.19 eV (23% of ωB97M-V's).", "of_which_eV": {"spin–orbit": 0.0}}, "adiabatic_electron_affinity": {"eV": {"ωB97M-V": 0.95, "PBE0-D3(BJ)": 0.78, "r²SCAN-D4": 0.73, "B2GP-PLYP-D3(BJ)": 0.89}, "agreement": "They agree on its sign, and span 0.22 eV (23% of ωB97M-V's).", "of_which_eV": {"zero-point": 0.03, "spin–orbit": 0.0}}, "anion's_vertical_detachment_energy": {"eV": {"ωB97M-V": 0.99, "PBE0-D3(BJ)": 0.85, "r²SCAN-D4": 0.79, "B2GP-PLYP-D3(BJ)": 0.95}, "agreement": "They agree on its sign, and span 0.20 eV (20% of ωB97M-V's).", "of_which_eV": {"spin–orbit": 0.0}}, "the_ion's_relaxation_from_the_neutral's_structure_in_ωB97M-V_eV": -0.08, "the_extra_electron's_orbital_in_the_relaxed_anion_in_ωB97M-V": {"percent_on": {"Zr 4d": 59, "Zr 5s": 37}, "rms_radius_Å": 2.0, "without_that_electron_it_is_a": "doublet"}}, "breaking": {"a_threshold_is": "The least energy that an electron has to bring, for two parts at rest in their lowest forms. An ion can appear later than that, since no barrier or rate of breaking is calculated, and attachment happens only at the molecule's resonances, which aren't calculated either. A negative threshold means that the step gives out energy. To break a bond into neutrals or an ion pair, an electron usually has to excite the molecule first, which can take several eV more than the energy given. Only the breaks that are listed were calculated, and another, such as one within a ligand or the loss of H2 or HX, may need less.", "breaks": [{"parts": [{"species": "ZrCl(OtBu)", "name": "(tert-butoxo)chlorozirconium", "spins": {"ZrCl(OtBu)": "triplet", "ZrCl(OtBu)⁺": "doublet", "ZrCl(OtBu)⁻": "doublet"}, "in_ωB97M-V_eV": {"adiabatic ionisation energy": 6.21, "adiabatic electron affinity": 1.15}}, {"species": "Cl", "name": "chlorine atom", "spins": {"Cl": "doublet", "Cl⁺": "triplet", "Cl⁻": "singlet"}, "in_ωB97M-V_eV": {"adiabatic ionisation energy": 12.99, "adiabatic electron affinity": 3.59}}], "thresholds": [{"bond dissociation energy at 0 K": "ZrCl2(OtBu) → ZrCl(OtBu) + Cl", "eV": {"ωB97M-V": 5.44, "PBE0-D3(BJ)": 5.34, "r²SCAN-D4": 5.41, "B2GP-PLYP-D3(BJ)": 5.43}, "agreement": "They agree on its sign, and span 0.10 eV (2% of ωB97M-V's).", "of_which_eV": {"zero-point": -0.04, "spin–orbit": -0.05}}, {"dissociative ionisation": "e⁻ + ZrCl2(OtBu) → ZrCl(OtBu)⁺ + Cl + 2 e⁻", "eV": {"ωB97M-V": 11.65, "PBE0-D3(BJ)": 11.57, "r²SCAN-D4": 11.6, "B2GP-PLYP-D3(BJ)": 11.63}, "agreement": "They agree on its sign, and span 0.08 eV (1% of ωB97M-V's).", "of_which_eV": {"zero-point": -0.02, "spin–orbit": -0.04}, "dissociation_energy_of_ZrCl2(OtBu)⁺_into_these_in_ωB97M-V_eV": 4.69}, {"dissociative ionisation": "e⁻ + ZrCl2(OtBu) → ZrCl(OtBu) + Cl⁺ + 2 e⁻", "eV": {"ωB97M-V": 18.42, "PBE0-D3(BJ)": 18.31, "r²SCAN-D4": 18.43, "B2GP-PLYP-D3(BJ)": 18.32}, "agreement": "They agree on its sign, and span 0.12 eV (1% of ωB97M-V's).", "of_which_eV": {"zero-point": -0.04, "spin–orbit": -0.02}, "dissociation_energy_of_ZrCl2(OtBu)⁺_into_these_in_ωB97M-V_eV": 11.47}, {"dissociative attachment": "e⁻ + ZrCl2(OtBu) → ZrCl(OtBu)⁻ + Cl", "eV": {"ωB97M-V": 4.29, "PBE0-D3(BJ)": 4.46, "r²SCAN-D4": 4.61, "B2GP-PLYP-D3(BJ)": 4.37}, "agreement": "They agree on its sign, and span 0.32 eV (7% of ωB97M-V's).", "of_which_eV": {"zero-point": -0.06, "spin–orbit": -0.07}, "dissociation_energy_of_ZrCl2(OtBu)⁻_into_these_in_ωB97M-V_eV": 5.23}, {"dissociative attachment": "e⁻ + ZrCl2(OtBu) → ZrCl(OtBu) + Cl⁻", "eV": {"ωB97M-V": 1.85, "PBE0-D3(BJ)": 1.82, "r²SCAN-D4": 1.84, "B2GP-PLYP-D3(BJ)": 1.93}, "agreement": "They agree on its sign, and span 0.11 eV (6% of ωB97M-V's).", "of_which_eV": {"zero-point": -0.04, "spin–orbit": -0.01}, "dissociation_energy_of_ZrCl2(OtBu)⁻_into_these_in_ωB97M-V_eV": 2.8}, {"ion pair": "e⁻ + ZrCl2(OtBu) → ZrCl(OtBu)⁺ + Cl⁻ + e⁻", "eV": {"ωB97M-V": 8.06, "PBE0-D3(BJ)": 8.05, "r²SCAN-D4": 8.03, "B2GP-PLYP-D3(BJ)": 8.12}, "agreement": "They agree on its sign, and span 0.09 eV (1% of ωB97M-V's).", "of_which_eV": {"zero-point": -0.02, "spin–orbit": 0.0}}]}, {"parts": [{"species": "ZrCl2", "name": "zirconium dichloride", "spins": {"ZrCl2": "triplet", "ZrCl2⁺": "doublet", "ZrCl2⁻": "doublet"}, "in_ωB97M-V_eV": {"adiabatic ionisation energy": 7.2, "adiabatic electron affinity": 1.56}}, {"species": "OtBu", "name": "tert-butoxyl radical", "spins": {"OtBu": "doublet", "OtBu⁺": "singlet", "OtBu⁻": "singlet"}, "in_ωB97M-V_eV": {"adiabatic ionisation energy, to OtBu⁺ (rearranged)": 5.83, "adiabatic electron affinity": 1.78}, "notes": ["OtBu⁺ has 1 stretched or broken C–C bond (2.40 Å) and 1 new C–O contact at a bonding distance (1.47 Å).", "In the search's def2-SVP, the lowest form with the neutral's bonds is a triplet 3.6 eV higher, which may not be a minimum."]}], "thresholds": [{"bond dissociation energy at 0 K": "ZrCl2(OtBu) → ZrCl2 + OtBu", "eV": {"ωB97M-V": 5.4, "PBE0-D3(BJ)": 5.25, "r²SCAN-D4": 5.25, "B2GP-PLYP-D3(BJ)": 5.56}, "agreement": "They agree on its sign, and span 0.31 eV (6% of ωB97M-V's).", "of_which_eV": {"zero-point": -0.09, "spin–orbit": -0.01}}, {"dissociative ionisation": "e⁻ + ZrCl2(OtBu) → ZrCl2⁺ + OtBu + 2 e⁻", "eV": {"ωB97M-V": 12.6, "PBE0-D3(BJ)": 12.47, "r²SCAN-D4": 12.45, "B2GP-PLYP-D3(BJ)": 12.79}, "agreement": "They agree on its sign, and span 0.34 eV (3% of ωB97M-V's).", "of_which_eV": {"zero-point": -0.08, "spin–orbit": 0.0}, "dissociation_energy_of_ZrCl2(OtBu)⁺_into_these_in_ωB97M-V_eV": 5.64}, {"dissociative ionisation": "e⁻ + ZrCl2(OtBu) → ZrCl2 + OtBu⁺ (rearranged) + 2 e⁻", "eV": {"ωB97M-V": 11.23, "PBE0-D3(BJ)": 11.15, "r²SCAN-D4": 11.18, "B2GP-PLYP-D3(BJ)": 11.37}, "agreement": "They agree on its sign, and span 0.22 eV (2% of ωB97M-V's).", "of_which_eV": {"zero-point": -0.04, "spin–orbit": -0.01}, "dissociation_energy_of_ZrCl2(OtBu)⁺_into_these_in_ωB97M-V_eV": 4.27}, {"dissociative attachment": "e⁻ + ZrCl2(OtBu) → ZrCl2⁻ + OtBu", "eV": {"ωB97M-V": 3.84, "PBE0-D3(BJ)": 3.98, "r²SCAN-D4": 3.92, "B2GP-PLYP-D3(BJ)": 4.09}, "agreement": "They agree on its sign, and span 0.25 eV (7% of ωB97M-V's).", "of_which_eV": {"zero-point": -0.09, "spin–orbit": -0.03}, "dissociation_energy_of_ZrCl2(OtBu)⁻_into_these_in_ωB97M-V_eV": 4.79}, {"dissociative attachment": "e⁻ + ZrCl2(OtBu) → ZrCl2 + OtBu⁻", "eV": {"ωB97M-V": 3.62, "PBE0-D3(BJ)": 3.59, "r²SCAN-D4": 3.54, "B2GP-PLYP-D3(BJ)": 3.73}, "agreement": "They agree on its sign, and span 0.19 eV (5% of ωB97M-V's).", "of_which_eV": {"zero-point": -0.14, "spin–orbit": -0.01}, "dissociation_energy_of_ZrCl2(OtBu)⁻_into_these_in_ωB97M-V_eV": 4.57}, {"ion pair": "e⁻ + ZrCl2(OtBu) → ZrCl2⁻ + OtBu⁺ (rearranged) + e⁻", "eV": {"ωB97M-V": 9.67, "PBE0-D3(BJ)": 9.89, "r²SCAN-D4": 9.85, "B2GP-PLYP-D3(BJ)": 9.9}, "agreement": "They agree on its sign, and span 0.23 eV (2% of ωB97M-V's).", "of_which_eV": {"zero-point": -0.05, "spin–orbit": -0.03}}]}], "notes": ["In ωB97M-V the lowest dissociative ionisation here is e⁻ + ZrCl2(OtBu) → ZrCl2 + OtBu⁺ (rearranged) + 2 e⁻, at 11.23 eV. It's the lowest in the other methods too.", "Of the thresholds given, the lowest whose ion keeps its own bonds is e⁻ + ZrCl2(OtBu) → ZrCl(OtBu)⁺ + Cl + 2 e⁻, at 11.65 eV.", "In ωB97M-V the lowest dissociative attachment here is e⁻ + ZrCl2(OtBu) → ZrCl(OtBu) + Cl⁻, at 1.85 eV. It's the lowest in the other methods too."]}, "structures": [{"species": "ZrCl2(OtBu)", "spin": "doublet", "⟨S²⟩_in_ωB97M-V": 0.75, "in_ωB97X-D3(BJ)": {"parts": [{"part": "Zr", "count": 1, "Hirshfeld_charge_e": 0.58, "Hirshfeld_spin": 0.95}, {"part": "Cl", "count": 2, "distances_Å": {"Zr–Cl": 2.361}, "Hirshfeld_charge_e": -0.24, "Hirshfeld_spin": 0.01}, {"part": "OtBu", "count": 1, "distances_Å": {"Zr–O": 1.88}, "Hirshfeld_charge_e": -0.11, "Hirshfeld_spin": 0.01}], "angles_degrees": {"Cl–Zr–Cl": [124], "Cl–Zr–O": [118]}, "zero_point_energy_eV": 3.494, "atoms_Å": "Zr 0.000 0.000 0.000; Cl -1.175 -1.677 1.176; Cl -0.428 2.315 0.190; C 2.021 -2.343 -2.597; C 2.409 -0.968 -2.053; C 2.503 0.068 -3.174; C 3.707 -1.035 -1.249; O 1.373 -0.547 -1.161; H 2.790 -2.717 -3.290; H 1.913 -3.064 -1.772; H 1.064 -2.285 -3.138; H 1.547 0.132 -3.716; H 3.292 -0.207 -3.890; H 2.738 1.060 -2.759; H 4.542 -1.355 -1.890; H 3.949 -0.047 -0.829; H 3.608 -1.754 -0.421"}}, {"species": "ZrCl2(OtBu)⁺", "spin": "singlet", "starts_relaxed": {"by the learned potential": 30, "by DFT": 3}, "in_ωB97X-D3(BJ)": {"parts": [{"part": "Zr", "count": 1, "Hirshfeld_charge_e": 1.06}, {"part": "Cl", "count": 2, "distances_Å": {"Zr–Cl": 2.283}, "Hirshfeld_charge_e": -0.08}, {"part": "OtBu", "count": 1, "distances_Å": {"Zr–O": 1.812}, "Hirshfeld_charge_e": 0.1}], "angles_degrees": {"Cl–Zr–Cl": [112], "Cl–Zr–O": [109]}, "zero_point_energy_eV": 3.514, "atoms_Å": "Zr 0.000 0.000 0.000; Cl 0.398 -0.391 2.214; Cl -0.293 2.218 -0.456; C 2.538 -2.220 -2.356; C 2.719 -0.919 -1.587; C 3.033 0.263 -2.492; C 3.697 -1.053 -0.428; O 1.397 -0.625 -0.971; H 3.490 -2.490 -2.837; H 2.252 -3.042 -1.682; H 1.778 -2.112 -3.145; H 2.274 0.369 -3.282; H 4.008 0.103 -2.975; H 3.088 1.199 -1.915; H 4.698 -1.284 -0.822; H 3.765 -0.114 0.142; H 3.399 -1.868 0.248"}}, {"species": "ZrCl2(OtBu)⁻", "spin": "singlet", "spins_relaxed": ["singlet", "triplet"], "electronic_energies_of_other_low_spins_over_this_one_eV": {"triplet": {"ωB97M-V": 0.28, "PBE0-D3(BJ)": 0.09, "r²SCAN-D4": 0.06, "B2GP-PLYP-D3(BJ)": 0.33}}, "starts_relaxed": {"by the learned potential": 52, "by DFT": 5}, "in_ωB97X-D3(BJ)": {"parts": [{"part": "Zr", "count": 1, "Hirshfeld_charge_e": 0.03}, {"part": "Cl", "count": 2, "distances_Å": {"Zr–Cl": 2.415}, "Hirshfeld_charge_e": -0.36}, {"part": "OtBu", "count": 1, "distances_Å": {"Zr–O": 1.923}, "Hirshfeld_charge_e": -0.32}], "angles_degrees": {"Cl–Zr–Cl": [127], "Cl–Zr–O": [117]}, "zero_point_energy_eV": 3.467, "atoms_Å": "Zr 0.000 0.000 0.000; Cl -1.976 1.300 0.485; Cl 0.776 -0.688 -2.180; C 2.895 -0.064 2.940; C 1.745 -1.032 2.632; C 0.767 -1.095 3.812; C 2.292 -2.430 2.315; O 1.055 -0.559 1.508; H 2.495 0.944 3.131; H 3.471 -0.395 3.822; H 3.573 -0.001 2.075; H -0.073 -1.761 3.562; H 1.262 -1.467 4.725; H 0.358 -0.092 4.012; H 1.460 -3.103 2.057; H 2.842 -2.850 3.174; H 2.970 -2.379 1.449"}}], "notes_on_the_results": {"doubts": ["The singlet of ZrCl(OtBu) lies too close to its triplet to be sure of its spin."]}, "run_times": ["ωB97X-D3(BJ) relaxations of a neutral species, with its vibrations, and its single points in four functionals and with spin–orbit coupling, and its ions at that structure, its Hartree–Fock orbitals and its dipole in small fields, in PySCF, 2 runs (16 to 17 atoms): 1,947 to 2,016 s each on 8 vCPUs (AMD EPYC).", "search over the ions' shapes, conformers and spins, with the learned potential OrbMol-v2, 4 runs (3 to 17 atoms): 17 to 132 s each on 4 vCPUs (AMD EPYC, Intel Xeon).", "ωB97X-D3(BJ) relaxations of a cation, with its vibrations, and its single points in four functionals and with spin–orbit coupling, in PySCF, 2 runs (16 to 17 atoms): 688 to 1,120 s each on 8 vCPUs (AMD EPYC).", "ωB97X-D3(BJ) relaxations of an anion, with its vibrations, and its single points in four functionals and with spin–orbit coupling, in PySCF, 2 runs (16 to 17 atoms): 1,716 to 2,182 s each on 8 vCPUs (AMD EPYC).", "search over shapes, conformers and spins, with the learned potential OrbMol-v2 (16 atoms): 44 s on 4 vCPUs (AMD EPYC).", "ωB97X-D3(BJ) relaxations of a neutral species, with its vibrations, and its single points in four functionals and with spin–orbit coupling, and its ions at that structure, its Hartree–Fock orbitals and its dipole in small fields, in PySCF, 3 runs (1 to 14 atoms): 20 to 989 s each on 4 vCPUs (AMD EPYC).", "ωB97X-D3(BJ) relaxations of a cation, with its vibrations, and its single points in four functionals and with spin–orbit coupling, in PySCF, 3 runs (1 to 14 atoms): 14 to 421 s each on 4 vCPUs (AMD EPYC).", "ωB97X-D3(BJ) relaxations of an anion, with its vibrations, and its single points in four functionals and with spin–orbit coupling, in PySCF, 3 runs (1 to 14 atoms): 13 to 561 s each on 4 vCPUs (AMD EPYC)."]}